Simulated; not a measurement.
{"formula": "BaSrZr2O6", "space_group": "Cmmm", "property": "phonon spectrum", "method": {"name": "harmonic phonons by finite displacements in r²SCAN", "program": "Our DFT code for the forces and phonopy 4.13 for the interpolation, with our own scripts for the force constants and sums", "known_error": "In our tests of r²SCAN, 11 of 136 crystals with a measured structure had an imaginary mode, and in 7 crystals whose lowest mode was at 20i to 73i cm⁻¹, VASP's lay within 9 cm⁻¹ of it."}, "notes": ["The force constants are from frozen waves at 8 distinct wavevectors, on a superlattice that is at least 14 Å across.", "The LO–TO splitting is from Born charges and ε∞ found by perturbation theory in our DFT code with r²SCAN.", "The zone's boundary is listed only where a wave doubles the cell.", "The dispersion's lines are in the reciprocal axes of the conventional cell, and run from Γ up to the wave that doubles the primitive cell. A point with * is interpolated, which is least sure for the lowest branches, and can make a real mode imaginary. At ζ = 0 the longitudinal modes have their shift for that direction.", "A negative frequency is an imaginary one.", "Wavevectors q are in the reciprocal axes of the conventional cell.", "The remaining notes are on the crystal's structure and ground state.", "The gap in r²SCAN is typically 20 to 30% too narrow, by our tests."], "caution": "Some of these results are doubtful; see the notes after them.", "values": {"has_imaginary_modes": true, "most_imaginary_frequency_cm-1": -107, "most_imaginary_at": "q = (0, 0, 1/2)", "highest_frequency_cm-1": 807, "optical_frequencies_at_gamma_cm-1": [-28, 54, 73, 81, 116, 119, 145, 158, 160, 188, 195, 202, 202, 208, 229, 241, 274, 291, 351, 358, 416, 481, 501, 510, 512, 556, 775], "frequencies_at_zone_boundary_cm-1": {"q = (0, 0, 1/2)": [-107, -61, 55, 89, 91, 98, 112, 117, 118, 123, 158, 206, 212, 222, 248, 258, 264, 304, 307, 318, 370, 376, 381, 442, 486, 496, 539, 553, 735, 807], "q = (1, 0, 1/2)": [-85, 50, 67, 76, 86, 95, 100, 105, 137, 150, 204, 212, 221, 225, 249, 279, 285, 288, 352, 357, 358, 377, 403, 419, 464, 484, 549, 560, 772, 785], "q = (1/2, 1/2, 0)": [34, 71, 72, 82, 98, 102, 130, 134, 134, 139, 169, 178, 212, 214, 231, 232, 248, 258, 271, 287, 292, 295, 415, 418, 498, 499, 526, 536, 739, 745], "q = (1/2, 1/2, 1/2)": [42, 70, 76, 78, 88, 92, 103, 119, 142, 160, 165, 166, 227, 237, 253, 263, 295, 303, 331, 340, 343, 357, 405, 421, 514, 522, 540, 542, 778, 780], "q = (1, 0, 0)": [75, 78, 80, 88, 99, 115, 129, 129, 139, 143, 181, 182, 208, 214, 219, 222, 246, 262, 264, 274, 280, 280, 438, 445, 481, 497, 499, 501, 716, 740]}, "dispersion_cm-1": {"(ζ, 0, 0)": {"ζ = 0": [-28, 0, 0, 0, 67, 73, 116, 119, 124, 145, 158, 160, 190, 195, 202, 208, 208, 241, 274, 291, 350, 358, 385, 416, 481, 501, 512, 556, 717, 775], "ζ = 1/2*": [46, 63, 73, 73, 82, 113, 118, 122, 137, 146, 168, 185, 199, 210, 220, 228, 239, 248, 256, 270, 302, 326, 413, 428, 490, 494, 506, 542, 742, 747], "ζ = 1": [75, 78, 80, 88, 99, 115, 129, 129, 139, 143, 181, 182, 208, 214, 219, 222, 246, 262, 264, 274, 280, 280, 438, 445, 481, 497, 499, 501, 716, 740]}, "(0, ζ, 0)": {"ζ = 0": [0, 0, 0, 54, 64, 73, 81, 119, 130, 145, 158, 164, 188, 202, 202, 208, 229, 236, 274, 291, 351, 357, 386, 416, 481, 510, 512, 556, 697, 775], "ζ = 1/2*": [58, 63, 71, 85, 85, 96, 112, 131, 136, 140, 169, 189, 200, 213, 216, 231, 238, 243, 250, 285, 293, 330, 410, 431, 489, 503, 506, 535, 719, 757], "ζ = 1": [75, 78, 80, 88, 99, 115, 129, 129, 139, 143, 181, 182, 208, 214, 219, 222, 246, 262, 264, 274, 280, 280, 438, 445, 481, 497, 499, 501, 716, 740]}, "(0, 0, ζ)": {"ζ = 0": [-28, 0, 0, 0, 54, 81, 81, 116, 143, 145, 158, 160, 188, 195, 202, 203, 229, 241, 274, 291, 351, 358, 389, 416, 481, 501, 510, 556, 713, 775], "ζ = 1/4*": [11, 33, 71, 71, 89, 94, 110, 121, 129, 136, 142, 183, 209, 214, 225, 226, 232, 239, 301, 313, 360, 366, 398, 415, 496, 505, 526, 550, 737, 794], "ζ = 1/2": [-107, -61, 55, 89, 91, 98, 112, 117, 118, 123, 158, 206, 212, 222, 248, 258, 264, 304, 307, 318, 370, 376, 381, 442, 486, 496, 539, 553, 735, 807]}}, "density_of_states": {"bin_width_cm-1": 50, "percent_of_modes": [2, 16, 11, 11, 11, 11, 7, 4, 6, 3, 10, 1, 0, 0, 2, 4, 0], "percent_imaginary": 1.1}, "mean_frequency_cm-1": null, "zero_point_energy_meV_per_atom": null, "vibrational_entropy_J_per_K_mol_atoms": null, "isochoric_heat_capacity_J_per_K_mol_atoms": null}, "structure": {"cell": {"a": 8.279, "b": 8.332, "c": 4.196}, "sites": [["Ba", "2a", 0, 0, 0], ["Sr", "2b", 0.5, 0, 0], ["Zr", "4f", 0.25, 0.25, 0.5], ["O", "4e", 0.25, 0.25, 0], ["O", "4h", 0.2881, 0, 0.5], ["O", "4j", 0, 0.218, 0.5]], "relaxed_in": "r²SCAN", "starting_structure": "a calculated one from the Materials Project"}, "ground_state": {"method": "r²SCAN", "program": "our DFT code", "energy_above_hull_meV_per_atom": 22, "magnetic_order": "none"}, "notes_on_the_results": {"notes": ["There are imaginary modes at 3 of the 8 wavevectors that were calculated. The lowest calculated mode is 107i cm⁻¹ at q = (0, 0, 1/2). It has 90% of its kinetic energy on O. O moves furthest. So the crystal would distort at 0 K, unless zero-point motion prevents it. Heat can make such a structure stable, which harmonic phonons can't show.", "The optical frequencies at Γ are without the shift of the longitudinal modes, which takes none above the highest.", "The sums over the modes don't count as values, since they need every mode to be real. With every imaginary mode, which is 1.1% of all, taken as a real one of the same size, the sums over the zone give a mean frequency of 283 cm⁻¹, a zero-point energy of 52.5 meV per atom, and at 298 K an entropy of 26.1 and a heat capacity of 20.7 J/(K·mol of atoms). The lowest gap in the spectrum runs from 445 to 464 cm⁻¹."]}, "run_times": {"this_property": ["Our DFT code, r²SCAN single point, 54 runs: from 8 s (10 atoms, 64 k-points) to 23 s (20 atoms, 32 k-points) on 4 vCPUs (AMD EPYC), summing to 14 min.", "Our DFT code, r²SCAN single point, 18 runs (40 atoms, 16 k-points): 13 to 17 s each on 16 vCPUs (AMD EPYC), summing to 4.3 min.", "Our DFT code, r²SCAN DFPT permittivity and Born charges with their ground state (10 atoms, 64 k-points, further k-points of its own for the field's response): 9 s on 16 vCPUs (AMD EPYC).", "phonopy, phonon spectrum and thermal properties from given force constants (10 atoms): 3 s on 4 vCPUs (AMD EPYC).", "phonopy, phonon density of states from given force constants (10 atoms): 2 s on 4 vCPUs (AMD EPYC).", "phonopy, phonon dispersion from given force constants (10 atoms): 2 s on 4 vCPUs (AMD EPYC).", "Together these used 2.1 vCPU-hours."]}}